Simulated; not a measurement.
{"formula": "BiSnF7", "space_group": "P2_1/c", "property": "refractive index and optical absorption", "method": {"name": "r²SCAN with spin–orbit coupling, by independent particles, with the shift that would give HSE06's gap without the coupling, and without excitons, local fields or phonons", "program": "dft", "known_error": "In our tests it missed 15 measured gaps of compounds of Tl, Pb or Bi by 0.4 eV on average, mostly too low, and eight refractive indices were 4% too high."}, "notes": ["Each transition is smeared by 0.1 eV, which limits how well an onset is placed.", "The remaining notes are on the crystal's structure and ground state.", "Without spin–orbit coupling, the gap in r²SCAN of a compound of Pb, Bi or Po can be far wider than the real one, as it is in PbTe and Bi₂Te₃.", "With spin–orbit coupling a gap in r²SCAN is usually too narrow, so it needn't be nearer the real one than the gap without."], "caution": "The crystal's structure or ground state is in some doubt; see the notes after the results.", "values": {"refractive_index_at_long_wavelengths": 1.61, "electronic_permittivity": 2.59, "refractive_index_at_589_nm": 1.63, "refractive_index_at_589_nm_by_polarisation": {"perpendicular to the ab plane": 1.63, "along b": 1.63, "along a": 1.65}, "birefringence_at_long_wavelengths": 0.017, "birefringence_at_589_nm": 0.02, "abbe_number": 36, "onset_of_direct_absorption_at_1_per_μm_eV": 5.12, "onset_above_band_gap_eV": 0.09, "onset_of_direct_absorption_at_10_per_μm_eV": 5.52, "direct_absorption_at_589_nm_per_μm": 0, "efficiency_of_an_ideal_solar_cell_0.5_μm_thick_by_direct_absorption_percent": 0.0}, "structure": {"cell": {"a": 9.154, "b": 5.619, "c": 12.293, "beta": 118.03}, "sites": [["Bi", "4e", 0.1849, 0.24, 0.2628], ["Sn", "4e", 0.2719, 0.7429, 0.0413], ["F", "4e", 0.0273, 0.7424, 0.9449], ["F", "4e", 0.0329, 0.5982, 0.7303], ["F", "4e", 0.2517, 0.5571, 0.1703], ["F", "4e", 0.2696, 0.0305, 0.1321], ["F", "4e", 0.2725, 0.0578, 0.457], ["F", "4e", 0.2887, 0.5628, 0.4143], ["F", "4e", 0.4867, 0.2222, 0.3636]], "relaxed_in": "r²SCAN", "starting_structure": "a guess, made by putting other elements into another crystal's structure, and relaxing or resizing it with learned potentials"}, "ground_state": {"method": "r²SCAN", "program": "dft", "energy_above_hull_meV_per_atom": 0, "magnetic_order": "none"}, "notes_on_the_results": {"notes": ["Every transition is moved up by 0.85 eV, which without the coupling would make the least direct gap 5.48 eV, as in HSE06. The coupling narrows r²SCAN's least direct gap by 0.43 eV, to 4.20 eV, which the shift makes 5.05 eV. It narrows r²SCAN's band gap by 0.45 eV, and the same change turns the 5.48 eV in HSE06 into 5.03 eV.", "Some polarisation reaches 1 per μm at 5.07 eV, and at 5.24 eV all of them do, a spread of 0.17 eV. The first polarisation lies at 5° from a and the last perpendicular to the ab plane, 85° apart.", "Up to 12 eV, the mean ε₂, smoothed by 0.1 eV, has peaks of 2.5 at 6.3 eV, 2.0 at 7.7 eV and 2.3 at 8.7 eV.", "Without the coupling, by the same functional and shift, absorption would reach 1 per μm at 5.79 eV, which is 0.31 eV above its band gap of 5.48 eV; the spread between polarisations would be 0.41 eV; the index at 589 nm would be 1.61; the Abbe number would be 43.7; a film's efficiency would be 0.0%.", "The remaining notes are on the crystal's structure and ground state.", "The ground state's band edges weren't searched for again with spin–orbit coupling, so its gap with that may be too wide."]}, "run_times": {"this_property": ["r²SCAN single point (36 atoms, 24 k-points): 21 s on 4 vCPUs (AMD EPYC).", "HSE06 single point with band energies (36 atoms, 12 k-points, bands at 5 k-points): 31 s on 16 vCPUs (AMD EPYC).", "r²SCAN+SOC single point with band energies (36 atoms, 24 k-points, with a search for the band edges over many further k-points): 34 s on 16 vCPUs (AMD EPYC).", "r²SCAN+SOC single point with independent-particle optics (36 atoms, 45 k-points, 360-point k-mesh for the optics, 542 bands): 18 min on 16 vCPUs (AMD EPYC).", "r²SCAN single point with independent-particle optics, 2 runs (36 atoms, 271 bands): 49 s (36 k-points, 18-point k-mesh for the optics, k·p interpolation between the k-points) and 2.2 min (45 k-points, 360-point k-mesh for the optics) on 16 vCPUs (AMD EPYC).", "Together these used 5.8 vCPU-hours."]}}